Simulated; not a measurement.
{"material": "amorphous SiO₂/largely crystalline HfO₂ with an oxide layer of Pb", "family": "dipole layers between amorphous silica and largely crystalline hafnia", "design": {"dopant": "Pb", "codopant": null, "share": 50}, "added_cations_1e14_per_cm2": {"Pb": 7.26}, "method": "Learned potentials made this structure. NEP89 quenched the two films, and PET-MAD relaxed them, and then, with every mass set to 25 u, melted the middle of the stack at 5000 K, held it at 3200 K for 4.5 ps, cooled it to 1400 K in 9 ps and then to 100 K, and relaxed it. r²SCAN at 500 eV (PAW, Γ point, dipole correction) then relaxed it for up to 12 steps, towards 0.12 eV/Å. Atoms tagged 0 stayed where the potentials put them, and those tagged 2 moved as one body. The undoped stacks' and crystalline oxides' values were calculated beforehand in the DFT code, with the same PAW files. A threshold shift is the vacuum step of a blank, which is the same stack with a layer of HfO₂, less this stack's.", "check_against_measurements": "This method missed its check: for six elements, differences between mean shifts were 0.32 V off, where 0.25 was allowed and predicting no change gives 0.44. That supports a large change's direction, and not its size. The other quantities are unchecked. No measured shift was compared for Pb.", "limits": "There is no silicon channel, gate metal or fixed charge, and the layer was put at the interface by hand. The potentials have no explicit long-range electrostatics. PET-MAD's energies favour large dipoles more than r²SCAN's do, so it probably exaggerates differences between layers. The slab's free faces can set its gap. The melt's height is fixed by an assumed volume for each oxide, which the added thickness mostly repeats.", "note": "This is one small glass. Its step scatters from glass to glass by 0.6 to 1.2 V, depending on the layer, so only the mean of many is a prediction. A state's shares are as the DFT code divides it among the atoms, and another division would give other shares.", "zero_of_the_shifts": "The blank only adds HfO₂ to HfO₂, which should shift nothing, yet its vacuum step lies 0.26 ± 0.05 V from that of the stack with no layer, for an unknown cause. So the zero of these shifts is unsure by about that much, and those from the blank were mostly more negative than the measured ones.", "threshold_shift_of_all_cells_V": {"mean": -0.876, "standard_error": 0.071, "cells": 128, "mean_from_the_stack_with_no_layer": -0.611}, "r2SCAN": {"vacuum_step_hafnia_less_silica_eV": -0.199, "slab_gap_eV": 3.17, "highest_filled_state_shares": {"Si": 0.0, "O": 0.95, "Hf": 0.05, "Pb": 0.0}, "lowest_empty_state_shares": {"Si": 0.01, "O": 0.37, "Hf": 0.01, "Pb": 0.61}, "threshold_shift_V": -1.653, "largest_force_left_eV_per_angstrom": 0.064, "dopants": {"Pb": {"effective_coordination_number": 2.94, "oxygen_bond_angstrom": 2.271, "share_of_its_oxygens_on_Si": 0.56, "share_of_its_oxygens_on_Hf": 0.38}}, "Si_O_Si_bridges": 44, "oxygens_on_one_Si": 8, "O_O_bonds": 0}, "structure_from_the_learned_potentials": {"cell_angstrom": [10.5, 10.5, 30.0], "elements": "Si Si Si O O O O O Si O O O O O O O O O Si O Si O O O Si O O O O O Si O Si O O Si Si O Si Si Si O O O Si O O O Si O O Si O Si Si O O O O O O O O Si O O O Si Si O Si Si Hf O O Hf Hf O Hf O O O O O O Hf O Hf O Hf Hf O O Hf Hf O O O O Hf O O Hf O O O O Hf Hf Hf O Hf O O O O O Hf O O O O O Hf O Hf Hf O Hf O O O Hf O Hf O O O O O Hf O O O O O Pb Pb O O Pb Pb Pb O O O Pb O Pb Pb", "tags": "1010001100100101101101001010101101011000111101100110110100011001010110001221222122211212222212121222111211211122111121211121212211112222212111211111111111111111", "positions_angstrom": [[5.725, 9.298, 10.965], [5.356, 6.507, 6.052], [5.541, 1.517, 9.359], [4.18, 5.397, 5.891], [1.628, 4.806, 5.819], [1.114, 8.47, 7.986], [4.732, 2.375, 10.485], [2.724, 3.427, 11.787], [8.049, 5.33, 6.263], [6.78, 2.412, 8.716], [0.565, 5.943, 14.626], [6.089, 2.103, 6.2], [2.906, 4.525, 8.115], [2.216, 1.358, 10.159], [0.042, 10.028, 6.187], [0.883, 10.205, 12.888], [5.089, 4.448, 12.746], [6.75, 5.894, 5.458], [2.883, 5.614, 9.337], [6.944, 9.09, 11.971], [1.043, 8.726, 6.393], [5.548, 8.052, 9.941], [2.514, 9.02, 5.834], [9.442, 9.755, 8.52], [0.655, 1.726, 9.702], [4.476, 9.098, 7.738], [5.466, 0.047, 14.046], [7.927, 3.803, 6.772], [1.426, 1.315, 14.888], [8.487, 1.21, 6.969], [0.298, 4.748, 10.565], [0.661, 3.327, 9.965], [0.017, 8.71, 9.143], [1.152, 7.549, 12.568], [3.513, 2.834, 6.178], [4.124, 10.323, 13.19], [0.399, 8.882, 12.08], [0.571, 7.324, 5.733], [4.574, 1.642, 6.551], [4.758, 7.742, 8.572], [3.261, 2.033, 11.195], [10.028, 1.116, 10.649], [5.97, 0.134, 10.058], [8.358, 0.354, 13.584], [0.358, 5.767, 6.172], [0.231, 5.004, 12.168], [0.738, 9.115, 10.516], [5.62, 6.753, 7.634], [9.351, 6.058, 8.698], [1.436, 5.777, 10.044], [9.286, 5.014, 9.939], [4.083, 9.208, 6.157], [3.918, 5.317, 10.564], [1.126, 6.029, 13.131], [9.804, 0.37, 7.391], [9.595, 7.435, 9.467], [4.896, 7.964, 5.432], [0.142, 5.61, 7.793], [4.504, 1.344, 8.156], [9.349, 8.661, 12.414], [2.714, 5.633, 13.054], [0.369, 1.413, 8.096], [4.37, 0.25, 5.733], [3.66, 4.735, 12.101], [9.456, 5.36, 5.437], [0.661, 9.276, 15.376], [3.315, 7.041, 8.738], [1.486, 10.306, 14.426], [8.059, 9.317, 13.13], [8.207, 6.273, 7.584], [3.06, 4.377, 6.492], [7.349, 2.369, 7.18], [6.359, 7.588, 19.093], [9.922, 5.188, 24.511], [6.426, 7.994, 24.567], [8.198, 10.147, 20.412], [1.176, 9.146, 24.136], [9.924, 10.438, 24.512], [8.173, 3.895, 24.14], [8.087, 0.996, 18.909], [1.174, 7.676, 22.745], [1.173, 5.151, 22.553], [2.923, 5.188, 24.507], [1.321, 3.505, 18.746], [4.61, 6.29, 18.934], [2.924, 1.312, 23.037], [9.881, 2.228, 17.012], [8.176, 9.145, 24.14], [6.421, 2.745, 24.568], [6.423, 1.309, 23.042], [1.174, 3.896, 24.135], [8.172, 2.424, 22.754], [4.687, 3.494, 18.883], [2.925, 6.562, 23.037], [8.169, 4.867, 20.413], [4.683, 10.401, 22.554], [6.419, 9.041, 20.573], [2.925, 7.998, 24.562], [4.68, 5.152, 22.555], [4.675, 3.895, 24.137], [8.032, 3.499, 18.838], [2.93, 6.299, 20.916], [1.165, 10.184, 20.414], [8.175, 7.675, 22.751], [8.244, 8.75, 18.857], [7.7, 8.502, 14.506], [8.173, 5.148, 22.557], [2.938, 7.58, 19.351], [9.976, 7.574, 19.239], [2.953, 2.313, 19.338], [4.677, 7.676, 22.749], [9.922, 1.309, 23.04], [1.236, 6.269, 18.922], [6.64, 7.441, 16.993], [2.933, 9.036, 20.739], [6.444, 6.306, 20.801], [8.174, 10.399, 22.557], [6.397, 2.32, 19.338], [6.424, 5.186, 24.514], [9.938, 3.775, 20.48], [1.22, 8.745, 18.865], [9.866, 7.479, 17.046], [1.173, 10.401, 22.553], [9.871, 2.272, 19.007], [9.927, 7.997, 24.563], [4.683, 10.145, 20.405], [4.678, 9.146, 24.138], [1.172, 2.424, 22.746], [1.174, 4.869, 20.376], [4.671, 1.035, 18.939], [6.416, 1.05, 20.916], [9.919, 6.281, 20.862], [6.426, 6.559, 23.041], [4.675, 2.426, 22.748], [9.924, 6.56, 23.039], [6.425, 10.436, 24.516], [2.926, 10.438, 24.506], [2.925, 3.777, 20.727], [2.922, 2.748, 24.561], [9.954, 9.021, 20.68], [4.687, 4.922, 20.415], [2.941, 1.052, 20.919], [9.925, 2.747, 24.565], [8.216, 6.203, 18.869], [6.41, 3.761, 20.763], [7.551, 2.69, 12.321], [8.277, 5.907, 16.65], [5.625, 8.11, 15.172], [4.395, 9.344, 11.902], [3.562, 1.176, 12.52], [9.785, 1.976, 12.636], [1.076, 3.109, 16.123], [6.677, 4.286, 11.177], [4.604, 8.751, 18.824], [1.254, 1.04, 18.939], [9.91, 1.037, 20.822], [1.425, 7.297, 16.18], [3.019, 9.71, 14.224], [9.069, 9.625, 16.459], [6.736, 1.929, 14.221]]}, "structure_after_r2SCAN": {"cell_angstrom": [10.5, 10.5, 30.0], "elements": "Si Si Si O O O O O Si O O O O O O O O O Si O Si O O O Si O O O O O Si O Si O O Si Si O Si Si Si O O O Si O O O Si O O Si O Si Si O O O O O O O O Si O O O Si Si O Si Si Hf O O Hf Hf O Hf O O O O O O Hf O Hf O Hf Hf O O Hf Hf O O O O Hf O O Hf O O O O Hf Hf Hf O Hf O O O O O Hf O O O O O Hf O Hf Hf O Hf O O O Hf O Hf O O O O O Hf O O O O O Pb Pb O O Pb Pb Pb O O O Pb O Pb Pb", "tags": "1010001100100101101101001010101101011000111101100110110100011001010110001221222122211212222212121222111211211122111121211121212211112222212111211111111111111111", "positions_angstrom": [[5.754, 9.281, 10.919], [5.356, 6.507, 6.052], [5.547, 1.51, 9.353], [4.18, 5.397, 5.891], [1.628, 4.806, 5.819], [1.114, 8.47, 7.986], [4.75, 2.332, 10.507], [2.76, 3.374, 11.823], [8.049, 5.33, 6.263], [6.78, 2.412, 8.716], [0.54, 5.895, 14.56], [6.089, 2.103, 6.2], [2.906, 4.525, 8.115], [2.222, 1.327, 10.193], [0.042, 10.028, 6.187], [0.901, 10.16, 12.869], [5.093, 4.473, 12.779], [6.75, 5.894, 5.458], [2.891, 5.608, 9.34], [7.003, 9.068, 11.867], [1.043, 8.726, 6.393], [5.57, 8.027, 9.918], [2.514, 9.02, 5.834], [9.442, 9.755, 8.52], [0.672, 1.717, 9.706], [4.476, 9.098, 7.738], [5.511, -0.107, 14.051], [7.927, 3.803, 6.772], [1.587, 1.235, 14.863], [8.487, 1.21, 6.969], [0.31, 4.724, 10.529], [0.709, 3.323, 9.915], [0.017, 8.71, 9.143], [1.199, 7.502, 12.515], [3.513, 2.834, 6.178], [4.169, 10.238, 13.184], [0.452, 8.839, 12.04], [0.571, 7.324, 5.733], [4.574, 1.642, 6.551], [4.758, 7.742, 8.572], [3.287, 1.98, 11.228], [10.023, 1.141, 10.647], [5.991, 0.115, 10.012], [8.426, 0.18, 13.581], [0.358, 5.767, 6.172], [0.235, 4.953, 12.132], [0.792, 9.114, 10.482], [5.62, 6.753, 7.634], [9.351, 6.058, 8.698], [1.439, 5.774, 10.033], [9.296, 4.992, 9.914], [4.083, 9.208, 6.157], [3.922, 5.272, 10.554], [1.128, 5.984, 13.083], [9.804, 0.37, 7.391], [9.599, 7.433, 9.467], [4.896, 7.964, 5.432], [0.142, 5.61, 7.793], [4.504, 1.344, 8.156], [9.397, 8.572, 12.288], [2.714, 5.598, 13.032], [0.369, 1.413, 8.096], [4.37, 0.25, 5.733], [3.675, 4.706, 12.095], [9.456, 5.36, 5.437], [0.687, 9.201, 15.316], [3.315, 7.041, 8.738], [1.542, 10.23, 14.406], [8.108, 9.176, 13.04], [8.207, 6.273, 7.584], [3.06, 4.377, 6.492], [7.349, 2.369, 7.18], [6.456, 7.349, 18.834], [10.029, 4.937, 24.211], [6.532, 7.744, 24.266], [8.304, 9.941, 20.125], [1.282, 8.895, 23.835], [10.031, 10.187, 24.212], [8.279, 3.644, 23.84], [8.22, 0.779, 18.58], [1.281, 7.425, 22.445], [1.279, 4.9, 22.253], [3.029, 4.937, 24.206], [1.488, 3.314, 18.41], [4.72, 6.062, 18.653], [3.031, 1.061, 22.736], [9.936, 2.29, 16.704], [8.282, 8.894, 23.84], [6.527, 2.494, 24.267], [6.53, 1.058, 22.742], [1.28, 3.645, 23.835], [8.278, 2.173, 22.453], [4.795, 3.271, 18.587], [3.031, 6.311, 22.737], [8.263, 4.628, 20.125], [4.789, 10.15, 22.254], [6.521, 8.803, 20.28], [3.031, 7.747, 24.262], [4.786, 4.901, 22.255], [4.781, 3.644, 23.837], [8.092, 3.3, 18.542], [3.03, 6.048, 20.608], [1.255, 9.966, 20.116], [8.281, 7.424, 22.451], [8.346, 8.544, 18.576], [7.717, 8.253, 14.32], [8.28, 4.898, 22.256], [3.044, 7.36, 19.07], [10.073, 7.338, 18.99], [3.066, 2.079, 19.033], [4.783, 7.425, 22.448], [10.028, 1.058, 22.739], [1.328, 6.053, 18.627], [6.748, 7.221, 16.739], [3.036, 8.799, 20.448], [6.548, 6.055, 20.509], [8.28, 10.148, 22.257], [6.496, 2.104, 19.046], [6.53, 4.935, 24.214], [10.055, 3.542, 20.127], [1.316, 8.528, 18.582], [9.94, 7.268, 16.825], [1.279, 10.15, 22.253], [9.966, 2.068, 18.678], [10.034, 7.746, 24.263], [4.787, 9.911, 20.104], [4.784, 8.895, 23.837], [1.278, 2.174, 22.446], [1.293, 4.64, 20.074], [4.781, 0.805, 18.634], [6.537, 0.804, 20.602], [10.029, 6.024, 20.576], [6.532, 6.308, 22.74], [4.781, 2.175, 22.447], [10.03, 6.31, 22.738], [6.531, 10.185, 24.216], [3.032, 10.187, 24.205], [3.032, 3.522, 20.436], [3.028, 2.497, 24.261], [10.051, 8.789, 20.404], [4.788, 4.679, 20.124], [3.039, 0.806, 20.6], [10.031, 2.496, 24.264], [8.32, 5.991, 18.599], [6.503, 3.512, 20.488], [7.576, 2.621, 12.618], [8.4, 5.657, 16.372], [5.643, 7.85, 14.989], [4.436, 9.305, 11.862], [3.623, 1.112, 12.536], [9.838, 1.863, 12.71], [1.205, 3.152, 15.925], [6.756, 4.152, 11.374], [4.706, 8.528, 18.522], [1.317, 0.841, 18.639], [10.002, 0.803, 20.524], [1.532, 7.251, 16.054], [3.045, 9.58, 14.16], [8.99, 9.347, 16.331], [6.88, 1.655, 14.466]]}, "run_times": ["melt and quench of 2 cells with the learned potential PET-MAD, 64 runs (160 atoms): 1,930 to 5,071 s each on 4 vCPUs (AMD EPYC, Intel Xeon).", "r²SCAN relaxation, 128 runs (160 atoms): 90 to 915 s each on 16 vCPUs (AMD EPYC, Intel Xeon).", "HSE06 single point, 4 runs (160 atoms): 415 to 471 s each on 16 vCPUs (AMD EPYC)."]}